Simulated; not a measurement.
{"material": "amorphous Er₂Si₂O₇ on GaN", "family": "amorphous insulators on GaN and silicon carbide", "design": {"channel": "GaN", "host": "Er", "guest": "Si", "share": 0.5, "nitrogen": 0}, "what": "one cell of amorphous Er₂Si₂O₇", "formula": "Er20O70Si20", "method": "Quenched from the melt with the learned potential PET-MAD, which also gave the vibrations, and relaxed with its cell in r²SCAN (our DFT code). The gap with vibrations is from one snapshot, so its difference from the gap at rest is noisy. A gap is at Γ. It passes over one filled level for every 20 anions, and up to as many empty ones that are spread over fewer than ten atoms. The optical permittivity is from r²SCAN in VASP.", "check_against_measurements": {"summary": "Barriers for holes were compared with 18 photoemission values from three groups, mostly of simple oxides on GaN. A change of insulator within one group's values was 0.63 eV off, against 1.03 eV for predicting no change, but among the metal oxides alone it was hardly better than predicting no change. Barriers for electrons failed the same check (1.6 eV off, no better than no change), and oxynitrides, the interface's own dipole and the other properties are unchecked.", "properties": {"barrier for holes": {"bar": "missed, with an error in a change of 0.63 eV, where 0.5 was allowed and predicting no change gives 1.03", "least_change_taken_as_resolved": "0.65 eV"}}, "failed": {"barrier for electrons": "an error in a change of 1.63 eV, against a bar of 0.50 and 1.60 for predicting no change"}}, "known_limit": "Against 12 measured cases on GaN and SiC, ten of this method's conduction edges were within about 0.8 eV, as often high as low. MgO's was about 3 eV too low, and that of an oxide of Al and Ti 1.5 eV too high. So a change in the barrier for electrons between insulators was no better than predicting none. Where our DFT code holds a lanthanide's 4f shell in the core, it uses pslibrary's PAW files with an added f projector. That projector was set by agreement with VASP, so a repeat in VASP isn't wholly independent.", "caveats": ["The learned potential treated Er as Y. DFT has Er with its 4f shell in the core, so the edges leave out any 4f levels.", "By our own rule, a cell is partly crystallised if its cations' strongest Bragg peak is over half a perfect crystal's. Glassy ones have 0.15 to 0.4 of it, and some lie between.", "The hybrid's gaps of these glasses can miss those of real films by about 2 eV either way. Silica's is 9.9 eV against a measured 8.9 (Afanas'ev and Stesmans, 2000), and MgO's barriers on GaN are 2.3 eV for holes and 0.1 for electrons, against a measured 1.2 and 2.8 (Supardan and colleagues, 2019)."], "quench_ps": 13.8, "partly_crystallised": false, "density_g_cm3": 5.545, "optical_permittivity_zz": 2.913, "gap_ev": {"r2scan": 4.67, "hse06": 5.741, "dielectric_dependent_pbe0": 7.375, "dielectric_dependent_pbe0_with_vibrations": 7.154}, "cations": {"Er": {"anions_around": 6.7, "median_bond_angstrom": 2.304}, "Si": {"anions_around": 4.0, "median_bond_angstrom": 1.629}}, "largest_force_left_ev_angstrom": 0.056, "structure_from_learned_potential": {"lattice_angstrom": [[11.615, 0.0, 0.0], [0.0, 11.615, 0.0], [0.0, 0.0, 11.615]], "sites_fractional": [["Si", 0.7891, 0.9801, 0.1928], ["O", 0.5812, 0.307, 0.8626], ["O", 0.4348, 0.0037, 0.3122], ["Si", 0.6675, 0.223, 0.1881], ["Er", 0.8724, 0.0834, 0.8613], ["Si", 0.5643, 0.6546, 0.8189], ["O", 0.2159, 0.6709, 0.1899], ["Er", 0.3903, 0.9757, 0.5285], ["Er", 0.1152, 0.6945, 0.3451], ["O", 0.6909, 0.4543, 0.418], ["Er", 0.6179, 0.4418, 0.0448], ["O", 0.2961, 0.5225, 0.4502], ["O", 0.4369, 0.8104, 0.4554], ["Er", 0.0719, 0.2517, 0.1194], ["Er", 0.389, 0.6368, 0.0972], ["Er", 0.3264, 0.2451, 0.6533], ["O", 0.1895, 0.7285, 0.5107], ["O", 0.7211, 0.3527, 0.1849], ["Er", 0.1513, 0.3965, 0.4052], ["O", 0.2171, 0.622, 0.9822], ["O", 0.8855, 0.7712, 0.9688], ["O", 0.2431, 0.0544, 0.4198], ["O", 0.0124, 0.6096, 0.1045], ["Si", 0.0492, 0.2516, 0.809], ["O", 0.9009, 0.9508, 0.1099], ["O", 0.6947, 0.1118, 0.8996], ["Er", 0.1744, 0.9962, 0.8287], ["O", 0.0604, 0.5174, 0.6756], ["O", 0.5662, 0.5144, 0.853], ["O", 0.2042, 0.3658, 0.029], ["O", 0.4463, 0.7104, 0.8796], ["O", 0.7929, 0.26, 0.4052], ["O", 0.837, 0.9903, 0.3247], ["O", 0.8624, 0.5973, 0.4576], ["Si", 0.3371, 0.762, 0.8007], ["Si", 0.5299, 0.4023, 0.7693], ["O", 0.0877, 0.8107, 0.0672], ["O", 0.4511, 0.367, 0.3935], ["O", 0.8085, 0.5371, 0.0088], ["O", 0.4364, 0.8027, 0.187], ["Er", 0.8542, 0.4456, 0.3137], ["O", 0.001, 0.2864, 0.3304], ["O", 0.8394, 0.9638, 0.733], ["O", 0.4154, 0.4377, 0.0771], ["Si", 0.3772, 0.925, 0.2132], ["Si", 0.9712, 0.8697, 0.0166], ["O", 0.5802, 0.2033, 0.2935], ["O", 0.4589, 0.1247, 0.9234], ["Si", 0.5856, 0.1839, 0.9334], ["O", 0.4313, 0.5752, 0.271], ["Er", 0.3772, 0.6753, 0.5671], ["O", 0.831, 0.5063, 0.6824], ["O", 0.3909, 0.3972, 0.7608], ["Er", 0.6185, 0.2965, 0.4678], ["O", 0.0005, 0.2249, 0.9388], ["O", 0.9497, 0.1338, 0.5083], ["Si", 0.9231, 0.8836, 0.6634], ["O", 0.3792, 0.9945, 0.0919], ["O", 0.0426, 0.1251, 0.7488], ["O", 0.9535, 0.3712, 0.5245], ["O", 0.6823, 0.7019, 0.8733], ["O", 0.9516, 0.3966, 0.1227], ["O", 0.136, 0.1037, 0.2197], ["Er", 0.7322, 0.7177, 0.077], ["O", 0.8911, 0.8926, 0.5271], ["O", 0.5921, 0.3924, 0.6456], ["O", 0.9265, 0.7822, 0.3388], ["O", 0.5091, 0.5827, 0.4675], ["O", 0.1745, 0.3058, 0.7879], ["Er", 0.5417, 0.7309, 0.3298], ["Si", 0.9243, 0.913, 0.3963], ["Si", 0.8181, 0.69, 0.3663], ["Si", 0.9239, 0.2495, 0.4437], ["O", 0.7518, 0.1126, 0.1639], ["O", 0.5796, 0.616, 0.0893], ["Er", 0.1992, 0.4795, 0.8546], ["Si", 0.3129, 0.3512, 0.1153], ["O", 0.2342, 0.112, 0.9598], ["Er", 0.1112, 0.0813, 0.564], ["O", 0.2466, 0.8332, 0.8726], ["Er", 0.3913, 0.1913, 0.3311], ["O", 0.0067, 0.9608, 0.9193], ["O", 0.2748, 0.0634, 0.6703], ["O", 0.0046, 0.5088, 0.9091], ["Er", 0.69, 0.5715, 0.554], ["Si", 0.1323, 0.6772, 0.0787], ["O", 0.0599, 0.9481, 0.3828], ["Er", 0.1049, 0.7056, 0.6634], ["O", 0.3774, 0.8312, 0.686], ["O", 0.4528, 0.1601, 0.52], ["O", 0.1958, 0.2593, 0.5312], ["O", 0.7903, 0.6296, 0.2427], ["O", 0.5935, 0.235, 0.0653], ["O", 0.0466, 0.531, 0.3431], ["O", 0.6988, 0.8765, 0.1777], ["Si", 0.9482, 0.4335, 0.6534], ["O", 0.2712, 0.6444, 0.7457], ["O", 0.7034, 0.743, 0.4245], ["O", 0.5539, 0.6572, 0.6817], ["Si", 0.4216, 0.5023, 0.3887], ["Si", 0.1679, 0.0069, 0.3094], ["Er", 0.8558, 0.6277, 0.8322], ["O", 0.2563, 0.3433, 0.246], ["O", 0.0648, 0.9069, 0.6679], ["O", 0.9484, 0.3262, 0.7449], ["Si", 0.3563, 0.1104, 0.0202], ["O", 0.9195, 0.7475, 0.7017], ["O", 0.3653, 0.2166, 0.1151], ["O", 0.2412, 0.901, 0.254], ["Si", 0.9455, 0.5044, 0.0375]]}, "structure_after_r2scan": {"lattice_angstrom": [[11.335, -0.068, 0.207], [-0.068, 11.55, 0.093], [0.207, 0.093, 11.503]], "sites_fractional": [["Si", 0.7732, 0.9633, 0.2015], ["O", 0.5884, 0.3133, 0.8632], ["O", 0.4299, 0.0181, 0.2828], ["Si", 0.6627, 0.2172, 0.1861], ["Er", 0.8691, 0.0826, 0.8626], ["Si", 0.57, 0.6611, 0.8174], ["O", 0.2234, 0.6683, 0.1915], ["Er", 0.3937, 0.9798, 0.5416], ["Er", 0.1405, 0.6798, 0.3605], ["O", 0.6774, 0.4566, 0.4039], ["Er", 0.6273, 0.4405, 0.0409], ["O", 0.2811, 0.5458, 0.4329], ["O", 0.4463, 0.825, 0.4509], ["Er", 0.0776, 0.2442, 0.111], ["Er", 0.4001, 0.6364, 0.0957], ["Er", 0.3256, 0.2503, 0.6482], ["O", 0.1963, 0.7455, 0.5267], ["O", 0.7286, 0.343, 0.1777], ["Er", 0.1492, 0.3943, 0.3986], ["O", 0.2307, 0.6238, 0.9821], ["O", 0.9014, 0.7571, 0.9579], ["O", 0.2506, 0.046, 0.4289], ["O", 0.0176, 0.6055, 0.1025], ["Si", 0.0435, 0.2585, 0.8082], ["O", 0.8801, 0.9163, 0.1133], ["O", 0.6882, 0.1084, 0.8944], ["Er", 0.1683, 0.0013, 0.8288], ["O", 0.0534, 0.5331, 0.6726], ["O", 0.5648, 0.5194, 0.8521], ["O", 0.2107, 0.3645, 0.0259], ["O", 0.4495, 0.721, 0.8827], ["O", 0.789, 0.2657, 0.414], ["O", 0.8293, 0.9763, 0.3284], ["O", 0.8595, 0.5813, 0.4538], ["Si", 0.339, 0.7615, 0.7994], ["Si", 0.5297, 0.4063, 0.7712], ["O", 0.0949, 0.8106, 0.0675], ["O", 0.4301, 0.3727, 0.4105], ["O", 0.8141, 0.5296, 0.0084], ["O", 0.4368, 0.8027, 0.1815], ["Er", 0.853, 0.4393, 0.3094], ["O", 0.0018, 0.2818, 0.3329], ["O", 0.8309, 0.9565, 0.7472], ["O", 0.4253, 0.437, 0.0738], ["Si", 0.3725, 0.9242, 0.2008], ["Si", 0.9736, 0.8601, 0.0164], ["O", 0.5704, 0.2129, 0.2952], ["O", 0.4496, 0.1324, 0.9153], ["Si", 0.5814, 0.1862, 0.9303], ["O", 0.4464, 0.577, 0.2667], ["Er", 0.3808, 0.6902, 0.5658], ["O", 0.8207, 0.506, 0.68], ["O", 0.3879, 0.3939, 0.7696], ["Er", 0.6073, 0.2991, 0.465], ["O", 0.9928, 0.228, 0.9405], ["O", 0.942, 0.1391, 0.5256], ["Si", 0.9165, 0.8823, 0.669], ["O", 0.3616, 0.9828, 0.0712], ["O", 0.0385, 0.1292, 0.7512], ["O", 0.9594, 0.3748, 0.5242], ["O", 0.6917, 0.7026, 0.8712], ["O", 0.9614, 0.3905, 0.1242], ["O", 0.1552, 0.11, 0.2288], ["Er", 0.7444, 0.7151, 0.0757], ["O", 0.8791, 0.8955, 0.5348], ["O", 0.5869, 0.3964, 0.6416], ["O", 0.9428, 0.7759, 0.3513], ["O", 0.5024, 0.5882, 0.4697], ["O", 0.1726, 0.312, 0.7809], ["Er", 0.5506, 0.7412, 0.3233], ["Si", 0.9223, 0.9071, 0.403], ["Si", 0.8279, 0.6821, 0.3648], ["Si", 0.9216, 0.2516, 0.4518], ["O", 0.7382, 0.0964, 0.1673], ["O", 0.5908, 0.6145, 0.0816], ["Er", 0.2143, 0.4773, 0.8576], ["Si", 0.319, 0.35, 0.1132], ["O", 0.2179, 0.1192, 0.9631], ["Er", 0.1081, 0.084, 0.5658], ["O", 0.2191, 0.8223, 0.8432], ["Er", 0.3781, 0.1916, 0.3347], ["O", 0.0027, 0.9679, 0.9305], ["O", 0.2722, 0.0706, 0.6754], ["O", 0.0176, 0.5036, 0.9064], ["Er", 0.6839, 0.5665, 0.5482], ["Si", 0.1402, 0.6759, 0.081], ["O", 0.054, 0.9638, 0.3929], ["Er", 0.1135, 0.7199, 0.685], ["O", 0.3887, 0.8401, 0.6888], ["O", 0.4528, 0.1613, 0.5207], ["O", 0.1986, 0.2569, 0.5236], ["O", 0.8036, 0.6302, 0.2372], ["O", 0.5906, 0.2313, 0.0637], ["O", 0.0477, 0.5291, 0.339], ["O", 0.678, 0.8589, 0.1965], ["Si", 0.9457, 0.4413, 0.6504], ["O", 0.2871, 0.6389, 0.7425], ["O", 0.7094, 0.7361, 0.4231], ["O", 0.5591, 0.6641, 0.6793], ["Si", 0.4165, 0.5103, 0.388], ["Si", 0.1732, 0.0058, 0.3173], ["Er", 0.8606, 0.6172, 0.828], ["O", 0.2619, 0.3469, 0.2457], ["O", 0.0598, 0.9153, 0.6721], ["O", 0.9426, 0.3326, 0.7448], ["Si", 0.3451, 0.1107, 0.0168], ["O", 0.9208, 0.7448, 0.7019], ["O", 0.3621, 0.2122, 0.114], ["O", 0.2367, 0.8942, 0.2595], ["Si", 0.9545, 0.4987, 0.0363]]}, "run_times": ["r²SCAN and HSE06 on the channel's crystal in our DFT code (4 atoms): 11 s on 16 vCPUs (Intel Xeon).", "melt, quench and vibrations of the glass with PET-MAD, 6 runs (110 atoms): 1,765 to 1,879 s each on 4 vCPUs (AMD EPYC).", "r²SCAN relaxation of the glass in our DFT code, 6 runs (110 atoms): 159 to 420 s each on 16 vCPUs (AMD EPYC, Intel Xeon).", "levels of the glass in our DFT code, once with HSE06 and twice with dielectric-dependent PBE0, 6 runs (110 atoms): 327 to 532 s each on 16 vCPUs (AMD EPYC, Intel Xeon).", "melt and quench of the insulator on the channel with PET-MAD, 10 runs (287 atoms): 1,208 to 2,146 s each on 16 vCPUs (AMD EPYC, Intel Xeon).", "r²SCAN relaxation of the stack in our DFT code, 10 runs (377 atoms): 475 to 1,125 s each on 16 vCPUs (AMD EPYC, Intel Xeon)."]}